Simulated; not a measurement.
{"formula": "KAgPuCl6", "space_group": "P-31c", "property": "relaxed structure and formation energy", "method": {"name": "r²SCAN+U (U = 1 eV on Pu)", "program": "dft", "known_error": "On 18 oxides and halides of Np and Pu in our tests, each left out of the fit of its elements' energies, it missed measured formation enthalpies by 0.04 eV per atom on average, but, partly against estimated enthalpies, it put some halides 0.05 to 0.27 too low."}, "notes": ["A learned potential took the relaxation's first steps, and DFT finished it. No distortion of lower symmetry was looked for, except any that an order of spins or orbitals brings, so the crystal may be unstable against one.", "The values with spin–orbit coupling rest on a further run, with no atom moved and the spins started along c. All the others leave it out.", "The hull is built from a list of measured and predicted phases of these elements, in the same method. Most of those were relaxed by a learned potential and then loosely by DFT, which in a few left the potential's cell as it was.", "The energies of the metals with a U, and of O₂, F₂ and Cl₂, each have a shift that is fitted to measured formation enthalpies.", "The density takes Pu's mass number as 244.", "The formation energy is relative to bcc K, fcc Ag, Pu's fitted energy and Cl₂'s fitted energy.", "Our list of phases has no other structure of this formula, so none was compared.", "The moments on plutonium are the spins alone, without the orbital moment, which opposes the spin and is usually as large or larger. The real moments on plutonium, and their order, may be quite different, or they may vanish.", "Plutonium has no stable isotope, so this crystal is radioactive.", "The formation energy isn't corrected for spin–orbit coupling.", "In our tests on NpO₂ and PuO₂, the gap in r²SCAN+U was 0.9 to 1.4 eV too narrow (against the measured gaps in McCleskey et al., J. Appl. Phys. 113, 013515, 2013).", "r²SCAN+U can choose the wrong magnetic order, or give one to a crystal that really has none."], "caution": "Some of these results are doubtful; see the notes after them.", "values": {"formation_energy_eV_per_atom": -1.795, "energy_above_hull_meV_per_atom": 9, "band_gap_eV": 0.73, "gap_is_direct": false, "least_direct_gap_eV": 0.75, "density_g_per_cm3": 3.53, "volume_Å3_per_atom": 31.52, "magnetic_order": "ferromagnetic", "kind_of_order_is_decided_in_this_method": false, "net_moment_μB_per_formula_unit": 4.0, "band_gap_with_spin_orbit_eV": 0.82, "dimensions_of_bonding": 3, "is_polar": false, "nearest_neighbours_Å": {"Pu–Cl": 2.62, "Ag–Cl": 2.75, "K–Cl": 3.14}, "neighbours": {"K": "6 Cl at 3.14 Å [KCl₆ octahedron, angles 86 to 94°]", "Ag": "6 Cl at 2.75 Å [AgCl₆ octahedron, angles 82 to 93°]", "Pu": "6 Cl at 2.62 Å [PuCl₆ octahedron, angles 87 to 93°]", "Cl": "1 Pu at 2.62 Å, 1 Ag at 2.75 Å and 1 K at 3.14 Å"}, "shortest_distances_of_other_pairs_Å": {"Ag–Pu": 3.99}, "lowest_mixture_of_other_formulas": [{"formula": "K2PuCl6", "space_group": "P2_1/c", "share_of_atoms": 0.5, "formation_energy_eV_per_atom": -2.185, "structure_is_from": "Alexandria"}, {"formula": "Ag3Cl4", "space_group": "P-1", "share_of_atoms": 0.259, "formation_energy_eV_per_atom": -0.613, "structure_is_by_analogy": true}, {"formula": "PuCl3", "space_group": "P6_3/m", "share_of_atoms": 0.148, "formation_energy_eV_per_atom": -2.461, "structure_is_from": "the Materials Project"}, {"formula": "PuCl4", "space_group": "I4_1/a", "share_of_atoms": 0.093, "formation_energy_eV_per_atom": -2.027, "structure_is_by_analogy": true}], "energy_above_that_mixture_meV_per_atom": 9}, "structure": {"cell": {"a": 6.904, "c": 13.748}, "sites": [["K", "2b", 0, 0, 0], ["Ag", "2c", "1/3", "2/3", 0.25], ["Pu", "2d", "2/3", "1/3", 0.25], ["Cl", "12i", 0.0153, 0.3661, 0.6401]], "relaxed_in": "r²SCAN+U (U = 1 eV on Pu)", "before_relaxation": {"source": "a calculated one from the Alexandria database", "space_group": "P-31c", "cell": {"a": 6.94, "c": 14.007}, "sites": [["K", "2b", 0, 0, 0], ["Ag", "2c", "1/3", "2/3", 0.25], ["Pu", "2d", "2/3", "1/3", 0.25], ["Cl", "12i", 0.0194, 0.3697, 0.6409]]}}, "notes_on_the_results": {"notes": ["The lowest orders that were compared lie within 1 meV per magnetic atom of each other, so in this method the crystal would order only below about 10 K, if at all, unless other pairs of spins couple more strongly.", "Through its 6 Cl, Ag shares edges with 3 Pu. Through its 6 Cl, Pu shares edges with 3 Ag. That count leaves out K.", "The magnetic order is undecided, since the lowest states are too close to rank with confidence.", "An order of the f orbitals strains the crystal by up to 1.3% and shifts atoms by up to 0.05 Å, which is averaged out in the structure that is given.", "Occupations of the f shells' natural orbitals, out of 1 for each spin, with U = 1 eV on Pu: Pu, majority 0.99 × 4, 0.19 × 2, 0.09 and minority 0.11 × 2, 0.09, 0.04 × 2, 0.03, 0.00. These 5f orbitals are found without spin–orbit coupling, which would mix them, so the real states are combinations of them.", "The electrons with a U may settle in several states, and this is the lowest that a search found in this cell. The orbitals with a U have less symmetry than the starting structure, and the atoms were free to follow. An order of f orbitals can distort a crystal far more here than it really does.", "The band gap is indirect, from Γ to a point near k = (0.42, −0.21, 0.2). Both edges of the gap belong to the majority spin. The least direct gap within one spin lies at Γ. Here k is in the reciprocal axes of the conventional cell."]}, "run_times": {"relaxation_and_ground_state": ["The learned potential PET-OMat, first guess at the structure, which DFT may not use (18 atoms): 12 s on 4 vCPUs (AMD EPYC).", "r²SCAN+U single point, 6 runs (18 atoms, spin-polarised): from 41 s (8 k-points, light settings) to 3.4 min (16 k-points) on 4 vCPUs (Intel Xeon), summing to 13 min.", "r²SCAN+U single point, 14 runs (spin-polarised): from 13 s (18 atoms, 42 k-points, light settings) to 2.9 min (36 atoms, 24 k-points, light settings) on 16 vCPUs, summing to 16 min.", "r²SCAN+U search for the lowest filling of the orbitals, 3 runs (18 atoms, spin-polarised, light settings): from 62 s (9 k-points) to 10 min (12 k-points) on 4 vCPUs (Intel Xeon), summing to 21 min.", "r²SCAN+U relaxation, 5 runs (18 atoms, spin-polarised): from 68 s (75 k-points, 2 steps) to 17 min (40 k-points, 11 steps) on 16 vCPUs, summing to 31 min.", "r²SCAN+U single point with band energies, 3 runs (18 atoms, spin-polarised): from 22 s (24 k-points, bands at 17 k-points) to 2.3 min (75 k-points, bands at 73 k-points) on 16 vCPUs, summing to 3.3 min.", "r²SCAN+U+SOC single point with band energies (18 atoms, 24 k-points, bands at 17 k-points): 3.1 min on 16 vCPUs (AMD EPYC).", "Together these used 17 vCPU-hours."]}}